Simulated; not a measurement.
{"formula": "TcHBrCl6", "space_group": "P1", "property": "magnetic ordering temperature, exchange couplings and magnons", "method": {"name": "r²SCAN+rVV10 fit to collinear orders' energies, with a classical Monte Carlo", "program": "The DFT code and UppASD 6.0.2", "known_error": "On insulators in our tests, it came within a quarter of the measured ordering temperature for 8 of 17, and was mostly too high."}, "notes": ["The couplings are from the energies of collinear orders, with the relaxed crystal held. 20 runs were made, in cells of up to 36 atoms. The k-meshes have 12 to 24 points.", "The magnons are from linear spin-wave theory without anisotropy.", "The Curie–Weiss temperature is much rougher than an ordering temperature, and can have the wrong sign where couplings compete.", "A coupling's neighbours are the number of such pairs that an atom of its first site has, on average.", "With the same couplings, quantum spins S would have mean-field and Curie–Weiss temperatures (S + 1)/S times as large as these classical ones.", "The remaining notes are on the crystal's structure and ground state.", "Without a U, the gap in r²SCAN+rVV10 of a compound with moments on an open d shell can be several times too narrow.", "r²SCAN+rVV10 can choose the wrong magnetic order, or give one to a crystal that really has none."], "caution": "The crystal's structure or ground state is in some doubt; see the notes after the results.", "structure": {"cell": {"a": 6.146, "b": 6.155, "c": 7.194, "alpha": 89.15, "beta": 86.91, "gamma": 59.92}, "sites": [["Tc", "1a", 0, 0, 0], ["H", "1a", 0.5011, 0.0166, 0.0292], ["Br", "1a", 0.8277, 0.3262, 0.504], ["Cl", "1a", 0.0105, 0.7125, 0.802], ["Cl", "1a", 0.2544, 0.7221, 0.2095], ["Cl", "1a", 0.3276, 0.015, 0.8346], ["Cl", "1a", 0.6339, 0.0211, 0.1794], ["Cl", "1a", 0.683, 0.338, 0.8213], ["Cl", "1a", 0.957, 0.3472, 0.1878]], "relaxed_in": "r²SCAN+rVV10", "starting_structure": "a calculated one from the Alexandria database"}, "values": {"neel_temperature_K": 31, "mean_field_temperature_K": 52, "curie_weiss_temperature_K": -62, "model_keeps_the_order": true, "magnon_bandwidth_meV": 9.8, "fastest_magnon_speed_km_per_s": 7.6, "slowest_magnon_speed_km_per_s": 1.5, "mean_spins_with_what_they_induce_μB": {"Tc": 3.0}, "chief_couplings": [{"pair": "Tc–Tc", "distance_Å": 6.15, "neighbours": 2, "spins": "opposed", "J_meV": -2.51}, {"pair": "Tc–Tc", "distance_Å": 6.15, "neighbours": 2, "spins": "opposed", "J_meV": -0.98}, {"pair": "Tc–Tc", "distance_Å": 6.15, "neighbours": 2, "spins": "parallel", "J_meV": -0.49}, {"pair": "Tc–Tc", "distance_Å": 7.19, "neighbours": 2, "spins": "opposed", "J_meV": -3.77}, {"pair": "Tc–Tc", "distance_Å": 9.21, "neighbours": 2, "spins": "parallel", "J_meV": -0.02}, {"pair": "Tc–Tc", "distance_Å": 9.28, "neighbours": 2, "spins": "opposed", "J_meV": -0.1}, {"pair": "Tc–Tc", "distance_Å": 9.4, "neighbours": 2, "spins": "parallel", "J_meV": -0.16}]}, "ground_state": {"method": "r²SCAN+rVV10", "program": "dft", "energy_above_hull_meV_per_atom": 32, "magnetic_order": "antiferromagnetic"}, "notes_on_the_results": {"notes": ["They are fitted to E = −Σ J e·e over pairs of unit vectors, so a positive J favours parallel spins. There are 7 couplings, out to 9.4 Å, which take in those of longer bonds. The fit misses the energies by 0.02 meV per spin, where those energies span 15 meV per spin.", "All of one atom's couplings add up to: Tc +13.4 meV. In such a sum each counts as positive where it favours this order. In the model, parallel spins lie 15 meV per spin above this order, with the structure held.", "In the model this order is stable against every small turn, so no spiral, canting or other order lies lower.", "The remaining notes are on the crystal's structure and ground state.", "The crystal's relaxation moved far from the starting structure."]}, "run_times": {"this_property": ["r²SCAN+rVV10 single point, 20 runs (spin-polarised): from 8 s (18 atoms, 24 k-points) to 36 s (36 atoms, 12 k-points) on 16 vCPUs (Intel Xeon), summing to 6.0 min.", "UppASD, classical Heisenberg Monte Carlo temperature scan with the model's ground state and spin waves (2 spins and 14 couplings per cell, supercells of some thousands of spins): 17 s on 16 vCPUs (AMD EPYC).", "Together these used 1.7 vCPU-hours."]}}